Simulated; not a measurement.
{"formula": "Ba2SrTi2O7", "space_group": "I4/mmm", "property": "Seebeck coefficient against doping and temperature", "of": {"carriers": "electrons"}, "method": {"name": "Boltzmann equation at a constant relaxation time, on r²SCAN's bands with spin–orbit coupling", "program": "The DFT code and BoltzTraP2 26.3.1", "known_error": "In our only tests with gaps over 1 eV in r²SCAN, on three oxides and TiCoSb, whose gaps reach 2.2 eV, it fell short of all 14 measured coefficients, typically by a third. Our checks add no k-points between the lines that a note describes, so a value can occasionally be off by several times what they show, above all where many bands cross near an edge, as in a supercell."}, "notes": ["Each mass is that of one parabolic band with as many electrons and the same conductivity or Seebeck coefficient.", "While one sign of carrier conducts, the coefficient depends on how the relaxation time changes with energy, and not on its length. The second set of values has scattering in proportion to the density of states, which in doped crystals missed measurements by more, nearly always falling short, and sometimes had the wrong sign.", "The highest power factor is sought among the dopings of 10¹⁷ to 10²¹ per cm³ that give the coefficient the carriers' own sign, and leave the Fermi level within 0.5 eV of the gap.", "Doping only moves the Fermi level in the static crystal's bands, which is crude at 10²¹ per cm³. Phonon drag and polarons are left out, and whether the crystal can be so doped or so heated isn't calculated.", "The remaining notes are on the crystal's structure and ground state.", "The gap in r²SCAN is typically 20 to 30% too narrow, by our tests."], "caution": "Some of these results are doubtful; see the notes after them.", "structure": {"cell": {"a": 3.965, "c": 21.178}, "sites": [["Ba", "4e", 0, 0, 0.1826], ["Sr", "2a", 0, 0, 0], ["Ti", "4e", 0, 0, 0.4075], ["O", "2b", 0, 0, 0.5], ["O", "4e", 0, 0, 0.3149], ["O", "8g", 0, 0.5, 0.0908]], "relaxed_in": "r²SCAN", "starting_structure": "a calculated one, made by putting other elements into a structure from the Materials Project or the Crystallography Open Database and relaxing it with the learned potential PET-OMat"}, "values": {"net_doping_per_cm3": [1e+18, 1e+19, 1e+20, 1e+21], "seebeck_coefficient_microvolt_per_K": {"300 K": [-520, -323, -142, -27], "600 K": [-605, -407, -215, -55], "900 K": [-650, -452, -256, -83]}, "seebeck_coefficient_with_scattering_by_density_of_states_microvolt_per_K": {"300 K": [-489, -291, -100, -22], "600 K": [-567, -369, -180, -41], "900 K": [-616, -418, -225, -54]}, "seebeck_coefficient_by_axis_microvolt_per_K": {"a": {"300 K": [-520, -323, -142, -27], "600 K": [-605, -407, -215, -54], "900 K": [-650, -452, -256, -82]}, "c": {"300 K": [-425, -229, -68, null], "600 K": [-941, -758, -693, -568], "900 K": [-1163, -964, -757, -426]}}, "conductivity_over_relaxation_time_1e18_per_ohm_m_s": {"300 K": [0.04, 0.4, 3.9, 33], "600 K": [0.038, 0.38, 3.8, 33], "900 K": [0.036, 0.36, 3.6, 31]}, "conductivity_over_relaxation_time_by_axis_1e18_per_ohm_m_s": {"a": {"300 K": [0.06, 0.6, 5.9, 50], "600 K": [0.057, 0.57, 5.6, 49], "900 K": [0.054, 0.54, 5.4, 47]}, "c": {"300 K": [5.4e-06, 4.9e-05, 0.00024, null], "600 K": [4.4e-06, 4.4e-05, 0.00045, 0.055], "900 K": [4.8e-05, 0.00049, 0.0058, 0.3]}}, "fermi_level_above_the_conduction_band_bottom_eV": {"300 K": [-0.1, -0.04, 0.04, 0.29], "600 K": [-0.25, -0.12, 0.01, 0.28], "900 K": [-0.41, -0.23, -0.04, 0.27]}, "conductivity_mass_in_electron_masses": {"300 K": [0.7, 0.7, 0.72, 0.85], "600 K": [0.74, 0.74, 0.75, 0.87], "900 K": [0.78, 0.78, 0.79, 0.9]}, "seebeck_mass_in_electron_masses": {"300 K": [1.2, 1.2, 1.2, 0.92], "600 K": [1.2, 1.2, 1.2, 0.93], "900 K": [1.1, 1.1, 1.1, 0.96]}, "highest_power_factor_over_relaxation_time_1e10_W_per_m_K2_s": {"300 K": 8.1, "600 K": 19, "900 K": 29}, "doping_at_that_power_factor_per_cm3": {"300 K": 1e+20, "600 K": 2e+20, "900 K": 3e+20}, "seebeck_coefficient_at_that_power_factor_microvolt_per_K": {"300 K": -121, "600 K": -155, "900 K": -163}, "gap_of_these_bands_eV": 2.35}, "ground_state": {"method": "r²SCAN", "program": "dft", "energy_above_hull_meV_per_atom": 10, "magnetic_order": "none"}, "notes_on_the_results": {"notes": ["The bands have a gap of 2.35 eV, against a gap of 2.35 eV without spin–orbit coupling.", "Within 0.3 eV of their bottom, the conduction bands have minima at Γ (one valley) and at the zone-boundary point k = (0, 0, 1) (one valley, 0.07 eV higher). Here k is in the reciprocal axes of the conventional cell. Valleys with a barrier of under 15 meV between them count as one. Where two bands cross, the interpolation can make the crossing look like a valley.", "The sums count the calculated bands' states within 1.2 eV of the band edges, with BoltzTraP2's limit on the Fermi function's argument (fd._FD_XMAX) set to 60. For the second set, our script finds the mean squared velocity at each energy in bins of 0.005 meV, on up to eight randomly shifted k-meshes.", "BoltzTraP2 interpolated the bands from 720 k-points that symmetry leaves distinct, and misses further points near the edges by about 1 meV. The crystal's lattice planes lie up to 10.6 Å apart, so each k-point near a band edge was put on a line of 16 across the zone, at right angles to those planes. As a check, the sums were repeated with lines of half as many, and with a Fourier series that is smoother from one line to the next, each time with other random shifts. That changes the given tables of Seebeck coefficients and conductivities by 4% or less, with a coefficient's size taken as at least 86 μV/K and at most 500. Any that it changes by over 5%, or doesn't give, is null, as is an axis's coefficient wherever its conductivity is. So is any mass or power factor that rests on one, or itself changes by over 10%, or whose best doping isn't settled.", "The values without an axis are for grains of all orientations side by side. It can conduct under 5% as well along c as it does at best, so the coefficient there is of little use."]}, "run_times": {"this_property": ["r²SCAN+SOC single point with band energies, 3 runs (12 atoms, 64 k-points): from 9 s (bands at 41 k-points) to 26 s (bands at 167 k-points) on 16 vCPUs (AMD EPYC), summing to 45 s.", "r²SCAN+SOC single point with band energies, 3 runs (12 atoms, 64 k-points): from 60 s (bands at 175 k-points) to 2.9 min (bands at 174 k-points) on 4 vCPUs (Intel Xeon), summing to 6.0 min.", "BoltzTraP2, band interpolation and Boltzmann transport, 3 runs (12 atoms, 13 bands): from 17 s (398 irreducible k-points) to 27 s (720 irreducible k-points) on 4 vCPUs (AMD EPYC), summing to 62 s.", "BoltzTraP2, band interpolation and search for valleys (12 atoms, 13 bands, 203 irreducible k-points): 3 s on 4 vCPUs (AMD EPYC).", "Together these used 40 vCPU-minutes."]}}